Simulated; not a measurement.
{"formula": "MnCu6Au12", "space_group": "R-3", "property": "magnetic ground state among collinear orders", "method": {"name": "r²SCAN", "program": "dft", "known_error": "On metals of V to Ni other than oxides and halides in our tests, it told rightly whether a magnet has a net moment or is an antiferromagnet in 82 of 96, made strong magnets' net moments 14% too large on average, and gave moments to 13 of 22 that have no magnetic order. Its competing phases and elements may have used any of our builds. Put on one zero, their energies agreed within 0.13 meV per atom in nine of ten, but about one magnetic run in fifty ended in another state."}, "notes": ["The moments are spins alone, and a site's is that within a sphere whose radius is about 0.4 of its atom's shortest bond.", "The values with spin–orbit coupling rest on a further run, with no atom moved and the spins started along c. All the others leave it out.", "Plain r²SCAN's moments in the antiferromagnetic metals that we tested were about right where the measured ones are large, but 1 to 2 μB too high where those are about 2 μB or less. Plain r²SCAN also gives moments, small or large, to many metals that have no magnetic order."], "caution": "Some of these results are doubtful; see the notes after them.", "structure": {"cell": {"a": 12.241, "c": 6.873}, "sites": [["Mn", "3a", 0, 0, 0], ["Cu", "18f", 0.0332, 0.283, 0.3288], ["Au", "18f", 0.0049, 0.1389, 0.6633], ["Au", "18f", 0.065, 0.5585, 0.6705]], "relaxed_in": "r²SCAN", "starting_structure": "a calculated one from the Alexandria database"}, "values": {"magnetic_order": "antiferromagnetic", "kind_of_order_is_decided_in_this_method": true, "net_moment_μB_per_formula_unit": 0.0, "site_moments_μB": {"Mn": [4.32, -4.32]}, "with_spin_orbit": {"sizes_of_spin_moments_μB": {"Mn": 4.31}}, "without_it_on_the_same_k_points": {"sizes_of_spin_moments_μB": {"Mn": 4.31}}, "list_of_orders": [{"order": "the ground state's order (spins opposed in all of the Mn–Mn pairs at 6.86 Å and 1/3 at 7.43 Å)", "energy_meV_per_magnetic_atom": -4.4}, {"order": "parallel spins", "energy_meV_per_magnetic_atom": 0}, {"order": "spins opposed in none of the Mn–Mn pairs at 6.86 Å and 2/3 at 7.43 Å", "energy_meV_per_magnetic_atom": 5.1}, {"order": "spins opposed in all of the Mn–Mn pairs at 6.86 Å and all at 7.43 Å", "energy_meV_per_magnetic_atom": 5.4}]}, "ground_state": {"method": "r²SCAN", "program": "dft", "energy_above_hull_meV_per_atom": 27}, "notes_on_the_results": {"notes": ["By their coarse meshes of k-points, the list's energies can be several meV off.", "Spins are opposed in all of the Mn–Mn pairs at 6.87 Å and in 1/3 at 7.43 Å. The spins form alternating (101) layers, 5.8 Å apart. With its spins parallel, the net moment is 4.53 μB per formula unit, which counts the spin outside the spheres too.", "This is the lowest state found from four collinear starts. The list's distances and energies, per Mn, are from rougher runs with fewer k-points, on the structure relaxed from parallel spins. With the two compared states relaxed and with the full k-points, this state lies 7.0 meV per Mn below parallel spins.", "By our own fit to the orders' energies, the couplings compete. So a non-collinear order, which this search leaves out, is likely to be lower."]}}